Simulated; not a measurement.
{"series": "Ions by the loss of O from ReOₙBr, in the gas", "what_changes": "the number of O ligands, n", "about": "These values are gathered from the members' own records, and the series may have further members that aren't given here. A pair of members is compared in the methods that have both. The methods disagree on it if two put it in opposite orders, each by more than any stated margin, and it's otherwise too close to tell if one is within that margin. Signs are counted likewise. A percentage is null where the mean size is within the margin. Agreement between methods doesn't show that they're right.", "quantities": [{"quantity": "the threshold at 0 K of dissociative attachment, with the electron on what is lost, in eV", "methods_and_checks": ["A threshold is the least energy that an electron has to bring for the parts at rest, with no barrier or resonance calculated, and a negative one means that the step gives out energy. Single points in PySCF, in a triple-zeta basis with diffuse functions (quadruple zeta for CCSD(T)), on ωB97X-D3(BJ) structures, with a shared spin–orbit shift and, unless the value is vertical, zero-point energy. A member may never have been made. Each ion has the lowest form that any start reached. Other isomers weren't searched for, and may lie lower. Thresholds of attachment aren't checked against measurements."], "members": [{"member": "e⁻ + ReOBr → ReBr + O⁻", "note": "The methods disagree on the spin of ReBr: the quintet is lower in ωB97M-V, by up to 0.07 eV. The relaxed ReBr is taken as the septet in every method. CCSD(T) is unsure, since its triples move it by 0.67 eV for this value. Its own record has more doubts.", "ωB97M-V": 5.26, "PBE0-D3(BJ)": 5.18, "r²SCAN-D4": 5.5, "B2GP-PLYP-D3(BJ)": 5.69, "CCSD(T)": 5.25}, {"member": "e⁻ + ReO2Br → ReOBr + O⁻", "ωB97M-V": 5.14, "PBE0-D3(BJ)": 5.27, "r²SCAN-D4": 5.54, "B2GP-PLYP-D3(BJ)": 5.68, "CCSD(T)": 5.47}, {"member": "e⁻ + ReO3Br → ReO2Br + O⁻", "ωB97M-V": 4.23, "PBE0-D3(BJ)": 4.6, "r²SCAN-D4": 4.93, "B2GP-PLYP-D3(BJ)": 4.81, "CCSD(T)": 4.53}], "agreement": {"margin": 0.05, "all methods": {"on_each_member's_sign": {"agree": 3, "disagree": 0}, "on_each_pair's_order": {"agree": 2, "disagree": 1}}, "PBE0-D3(BJ) against ωB97M-V": {"on_each_member's_sign": {"agree": 3, "disagree": 0}, "on_each_pair's_order": {"agree": 2, "disagree": 1}, "mean_difference": 0.14, "mean_absolute_difference_as_percent_of_the_mean_size": 4.0, "mean_absolute_difference_in_changes_between_members_as_percent_of_their_mean_size": 43.7}, "r²SCAN-D4 against ωB97M-V": {"on_each_member's_sign": {"agree": 3, "disagree": 0}, "on_each_pair's_order": {"agree": 2, "disagree": 0, "too_close_to_tell": 1}, "mean_difference": 0.447, "mean_absolute_difference_as_percent_of_the_mean_size": 9.2, "mean_absolute_difference_in_changes_between_members_as_percent_of_their_mean_size": 44.7}, "B2GP-PLYP-D3(BJ) against ωB97M-V": {"on_each_member's_sign": {"agree": 3, "disagree": 0}, "on_each_pair's_order": {"agree": 2, "disagree": 0, "too_close_to_tell": 1}, "mean_difference": 0.517, "mean_absolute_difference_as_percent_of_the_mean_size": 10.6, "mean_absolute_difference_in_changes_between_members_as_percent_of_their_mean_size": 14.6}, "CCSD(T) against ωB97M-V": {"on_each_member's_sign": {"agree": 3, "disagree": 0}, "on_each_pair's_order": {"agree": 2, "disagree": 1}, "mean_difference": 0.207, "mean_absolute_difference_as_percent_of_the_mean_size": 4.4, "mean_absolute_difference_in_changes_between_members_as_percent_of_their_mean_size": 33.0}}}, {"quantity": "the threshold at 0 K of dissociative ionisation, in eV", "methods_and_checks": ["A threshold is the least energy that an electron has to bring for the parts at rest, with no barrier or resonance calculated, and a negative one means that the step gives out energy. Single points in PySCF, in a triple-zeta basis with diffuse functions (quadruple zeta for CCSD(T)), on ωB97X-D3(BJ) structures, with a shared spin–orbit shift and, unless the value is vertical, zero-point energy. A member may never have been made. Each ion has the lowest form that any start reached. Other isomers weren't searched for, and may lie lower. The check that follows covers only the members that are marked as within it. On 16 measured thresholds of dissociative ionisation (of halomethanes, three hydrides and three carbonyls), ωB97M-V is off by a mean of 0.25 eV (2.1%), which passes the limit of 3% that was set beforehand, as do its trends."], "members": [{"member": "e⁻ + ReOBr → ReBr⁺ + O + 2 e⁻", "note": "CCSD(T) is unsure, since its triples move it by 0.78 eV for this value. The spin–orbit shift, which is only rough for a transition metal's ions, is 0.38 eV for this value.", "ωB97M-V": 14.35, "PBE0-D3(BJ)": 14.13, "r²SCAN-D4": 14.6, "B2GP-PLYP-D3(BJ)": 14.6, "CCSD(T)": 14.35}, {"member": "e⁻ + ReO2Br → ReOBr⁺ + O + 2 e⁻", "note": "CCSD(T) is unsure, since its triples move it by 0.66 eV for this value.", "ωB97M-V": 15.55, "PBE0-D3(BJ)": 15.35, "r²SCAN-D4": 15.69, "B2GP-PLYP-D3(BJ)": 15.92, "CCSD(T)": 15.66}, {"member": "e⁻ + ReO3Br → ReO2Br⁺ + O + 2 e⁻", "ωB97M-V": 15.45, "PBE0-D3(BJ)": 15.47, "r²SCAN-D4": 15.76, "B2GP-PLYP-D3(BJ)": 15.68, "CCSD(T)": 15.54}], "agreement": {"margin": 0.05, "all methods": {"on_each_member's_sign": {"agree": 3, "disagree": 0}, "on_each_pair's_order": {"agree": 2, "disagree": 1}}, "PBE0-D3(BJ) against ωB97M-V": {"on_each_member's_sign": {"agree": 3, "disagree": 0}, "on_each_pair's_order": {"agree": 2, "disagree": 1}, "mean_difference": -0.133, "mean_absolute_difference_as_percent_of_the_mean_size": 1.0, "mean_absolute_difference_in_changes_between_members_as_percent_of_their_mean_size": 20.0}, "r²SCAN-D4 against ωB97M-V": {"on_each_member's_sign": {"agree": 3, "disagree": 0}, "on_each_pair's_order": {"agree": 2, "disagree": 1}, "mean_difference": 0.233, "mean_absolute_difference_as_percent_of_the_mean_size": 1.5, "mean_absolute_difference_in_changes_between_members_as_percent_of_their_mean_size": 14.2}, "B2GP-PLYP-D3(BJ) against ωB97M-V": {"on_each_member's_sign": {"agree": 3, "disagree": 0}, "on_each_pair's_order": {"agree": 3, "disagree": 0}, "mean_difference": 0.283, "mean_absolute_difference_as_percent_of_the_mean_size": 1.9, "mean_absolute_difference_in_changes_between_members_as_percent_of_their_mean_size": 11.7}, "CCSD(T) against ωB97M-V": {"on_each_member's_sign": {"agree": 3, "disagree": 0}, "on_each_pair's_order": {"agree": 3, "disagree": 0}, "mean_difference": 0.0667, "mean_absolute_difference_as_percent_of_the_mean_size": 0.4, "mean_absolute_difference_in_changes_between_members_as_percent_of_their_mean_size": 9.2}}}, {"quantity": "the threshold at 0 K of dissociative attachment, with the electron on what remains, in eV", "methods_and_checks": ["A threshold is the least energy that an electron has to bring for the parts at rest, with no barrier or resonance calculated, and a negative one means that the step gives out energy. Single points in PySCF, in a triple-zeta basis with diffuse functions (quadruple zeta for CCSD(T)), on ωB97X-D3(BJ) structures, with a shared spin–orbit shift and, unless the value is vertical, zero-point energy. A member may never have been made. Each ion has the lowest form that any start reached. Other isomers weren't searched for, and may lie lower. Thresholds of attachment aren't checked against measurements."], "members": [{"member": "e⁻ + ReOBr → ReBr⁻ + O", "note": "CCSD(T) is unsure, since its triples move it by 0.67 eV for this value. The spin–orbit shift, which is only rough for a transition metal's ions, is 0.39 eV for this value.", "ωB97M-V": 4.67, "PBE0-D3(BJ)": 4.86, "r²SCAN-D4": 5.38, "B2GP-PLYP-D3(BJ)": 5.12, "CCSD(T)": 4.73}, {"member": "e⁻ + ReO2Br → ReOBr⁻ + O", "ωB97M-V": 4.45, "PBE0-D3(BJ)": 4.63, "r²SCAN-D4": 5.05, "B2GP-PLYP-D3(BJ)": 4.91, "CCSD(T)": 4.63}, {"member": "e⁻ + ReO3Br → ReO2Br⁻ + O", "note": "ωB97M-V is 0.37 eV from CCSD(T) for this value, so the main value is unsure. CCSD(T) is unsure, since its triples move it by 0.72 eV for this value.", "ωB97M-V": 3.11, "PBE0-D3(BJ)": 3.46, "r²SCAN-D4": 4.0, "B2GP-PLYP-D3(BJ)": 3.85, "CCSD(T)": 3.48}], "agreement": {"margin": 0.05, "all methods": {"on_each_member's_sign": {"agree": 3, "disagree": 0}, "on_each_pair's_order": {"agree": 3, "disagree": 0}}, "PBE0-D3(BJ) against ωB97M-V": {"on_each_member's_sign": {"agree": 3, "disagree": 0}, "on_each_pair's_order": {"agree": 3, "disagree": 0}, "mean_difference": 0.24, "mean_absolute_difference_as_percent_of_the_mean_size": 5.9, "mean_absolute_difference_in_changes_between_members_as_percent_of_their_mean_size": 10.9}, "r²SCAN-D4 against ωB97M-V": {"on_each_member's_sign": {"agree": 3, "disagree": 0}, "on_each_pair's_order": {"agree": 3, "disagree": 0}, "mean_difference": 0.733, "mean_absolute_difference_as_percent_of_the_mean_size": 18.0, "mean_absolute_difference_in_changes_between_members_as_percent_of_their_mean_size": 18.6}, "B2GP-PLYP-D3(BJ) against ωB97M-V": {"on_each_member's_sign": {"agree": 3, "disagree": 0}, "on_each_pair's_order": {"agree": 3, "disagree": 0}, "mean_difference": 0.55, "mean_absolute_difference_as_percent_of_the_mean_size": 13.5, "mean_absolute_difference_in_changes_between_members_as_percent_of_their_mean_size": 18.6}, "CCSD(T) against ωB97M-V": {"on_each_member's_sign": {"agree": 3, "disagree": 0}, "on_each_pair's_order": {"agree": 3, "disagree": 0}, "mean_difference": 0.203, "mean_absolute_difference_as_percent_of_the_mean_size": 5.0, "mean_absolute_difference_in_changes_between_members_as_percent_of_their_mean_size": 19.9}}}]}